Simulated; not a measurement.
{"formula": "C12H11IN2S", "space_group": "Cc", "property": "electric field gradients and quadrupole couplings", "method": {"name": "r²SCAN+rVV10", "program": "dft", "known_error": "In our tests on 74 crystals, 83 quadrupole couplings of various elements lay typically 10% from the measured ones, and within 25% four times in five, though small ones can be far off."}, "notes": ["The gradients are for atoms at rest. Vzz is the tensor's principal value of largest size. A coupling is the size of eQVzz/h, for the isotope's tabulated quadrupole moment Q (Stone, IAEA, INDC(NDS)-0833, 2021). A site's number counts its element's sites in the structure's order.", "Spin–orbit coupling is left out, which can move the gradients at and beside I. In our tests it moved some heavy elements' by next to nothing, and Bi's in Bi₂Se₃ by over half.", "Our tests had no ²H, and no ¹⁴N in a molecule. Where water or a CH₃, NH₃ or NH₄ group turns, a measured coupling is an average, and can be far smaller.", "The remaining notes are on the crystal's structure and ground state.", "In a crystal of molecules, the gap in r²SCAN+rVV10 was typically 35 to 45% narrower than by G₀W₀ in our tests.", "With spin–orbit coupling a gap in r²SCAN+rVV10 is usually too narrow, so it needn't be nearer the real one than the gap without."], "caution": "Some of these results are doubtful; see the notes after them.", "values": {"sites": {"C1": {"Vzz_1e21_V_per_m2": 3.07, "asymmetry": 0.1}, "C2": {"Vzz_1e21_V_per_m2": -2.84, "asymmetry": 0.53}, "C3": {"Vzz_1e21_V_per_m2": 2.78, "asymmetry": 0.24}, "C4": {"Vzz_1e21_V_per_m2": 2.65, "asymmetry": 0.66}, "C5": {"Vzz_1e21_V_per_m2": -2.65, "asymmetry": 0.54}, "C6": {"Vzz_1e21_V_per_m2": 3.05, "asymmetry": 0.09}, "C7": {"Vzz_1e21_V_per_m2": -2.56, "asymmetry": 0.53}, "C8": {"Vzz_1e21_V_per_m2": 0.72, "asymmetry": 0.94}, "C9": {"Vzz_1e21_V_per_m2": 1.89, "asymmetry": 1.0}, "C10": {"Vzz_1e21_V_per_m2": 3.26, "asymmetry": 0.03}, "C11": {"Vzz_1e21_V_per_m2": 4.01, "asymmetry": 0.11}, "C12": {"Vzz_1e21_V_per_m2": 2.68, "asymmetry": 0.26}, "H1": {"Vzz_1e21_V_per_m2": 2.92, "asymmetry": 0.08, "isotope": "2H", "quadrupole_coupling_size_MHz": 0.202, "highest_NQR_line_MHz": 0.155}, "H2": {"Vzz_1e21_V_per_m2": 2.76, "asymmetry": 0.06, "isotope": "2H", "quadrupole_coupling_size_MHz": 0.191, "highest_NQR_line_MHz": 0.146}, "H3": {"Vzz_1e21_V_per_m2": 2.9, "asymmetry": 0.07, "isotope": "2H", "quadrupole_coupling_size_MHz": 0.2, "highest_NQR_line_MHz": 0.154}, "H4": {"Vzz_1e21_V_per_m2": 2.88, "asymmetry": 0.05, "isotope": "2H", "quadrupole_coupling_size_MHz": 0.199, "highest_NQR_line_MHz": 0.152}, "H5": {"Vzz_1e21_V_per_m2": 2.72, "asymmetry": 0.07, "isotope": "2H", "quadrupole_coupling_size_MHz": 0.188, "highest_NQR_line_MHz": 0.144}, "H6": {"Vzz_1e21_V_per_m2": 2.79, "asymmetry": 0.04, "isotope": "2H", "quadrupole_coupling_size_MHz": 0.193, "highest_NQR_line_MHz": 0.147}, "H7": {"Vzz_1e21_V_per_m2": 2.72, "asymmetry": 0.1, "isotope": "2H", "quadrupole_coupling_size_MHz": 0.188, "highest_NQR_line_MHz": 0.145}, "H8": {"Vzz_1e21_V_per_m2": 2.77, "asymmetry": 0.08, "isotope": "2H", "quadrupole_coupling_size_MHz": 0.192, "highest_NQR_line_MHz": 0.148}, "H9": {"Vzz_1e21_V_per_m2": 2.88, "asymmetry": 0.07, "isotope": "2H", "quadrupole_coupling_size_MHz": 0.199, "highest_NQR_line_MHz": 0.153}, "H10": {"Vzz_1e21_V_per_m2": 2.78, "asymmetry": 0.06, "isotope": "2H", "quadrupole_coupling_size_MHz": 0.192, "highest_NQR_line_MHz": 0.147}, "H11": {"Vzz_1e21_V_per_m2": 2.92, "asymmetry": 0.1, "isotope": "2H", "quadrupole_coupling_size_MHz": 0.202, "highest_NQR_line_MHz": 0.156}, "N1": {"Vzz_1e21_V_per_m2": -4.16, "asymmetry": 0.07, "isotope": "14N", "quadrupole_coupling_size_MHz": 2.06, "highest_NQR_line_MHz": 1.58}, "N2": {"Vzz_1e21_V_per_m2": -6.7, "asymmetry": 0.14, "isotope": "14N", "quadrupole_coupling_size_MHz": 3.31, "highest_NQR_line_MHz": 2.6}, "S": {"Vzz_1e21_V_per_m2": 19.5, "asymmetry": 0.81, "isotope": "33S", "quadrupole_coupling_size_MHz": 32.7, "highest_NQR_line_MHz": 18.1}, "I": {"Vzz_1e21_V_per_m2": -4.64, "asymmetry": 0.82, "Vzz_axis": "at 89° to the line to its nearest atom, an H", "isotope": "127I", "quadrupole_coupling_size_MHz": 77.2, "highest_NQR_line_MHz": 21.1}}}, "structure": {"cell": {"a": 6.217, "b": 29.583, "c": 7.286, "beta": 115.3}, "sites": [["C", "4a", 0, 0.0055, 0], ["C", "4a", -0.0012, 0.294, 0.1442], ["C", "4a", 0.0508, 0.4759, 0.9407], ["C", "4a", 0.0619, 0.3784, 0.0955], ["C", "4a", 0.0714, 0.2559, 0.0853], ["C", "4a", 0.0938, 0.4783, 0.4346], ["C", "4a", 0.1871, 0.3969, 0.9984], ["C", "4a", 0.2074, 0.3228, 0.9777], ["C", "4a", 0.233, 0.4444, 0.9788], ["C", "4a", 0.3179, 0.4635, 0.4618], ["C", "4a", 0.401, 0.3635, 0.7965], ["C", "4a", 0.4592, 0.4597, 0.0108], ["H", "4a", 0.0399, 0.2211, 0.1102], ["H", "4a", 0.0855, 0.1472, 0.3805], ["H", "4a", 0.1036, 0.0644, 0.5501], ["H", "4a", 0.1749, 0.0175, 0.0243], ["H", "4a", 0.3088, 0.3418, 0.6648], ["H", "4a", 0.3532, 0.4279, 0.4514], ["H", "4a", 0.3956, 0.2019, 0.7309], ["H", "4a", 0.3963, 0.3978, 0.7434], ["H", "4a", 0.3748, 0.0361, 0.4133], ["H", "4a", 0.4525, 0.046, 0.908], ["H", "4a", 0.4766, 0.1065, 0.6817], ["N", "4a", 0.0769, 0.3322, 0.0809], ["N", "4a", 0.2764, 0.3615, 0.9253], ["S", "4a", 0.2399, 0.2662, 0.9505], ["I", "4a", 0.234, 0.1435, 0.9569]], "relaxed_in": "r²SCAN+rVV10", "starting_structure": "a measured one from the Crystallography Open Database"}, "ground_state": {"method": "r²SCAN+rVV10", "program": "dft", "energy_above_hull_meV_per_atom": 228, "magnetic_order": "none"}, "notes_on_the_results": {"notes": ["By Löwdin's projections, I's p orbital along the axis of Vzz holds 1.95 electrons, and the two across it 1.91 each on average. These counts move charge from anions to cations, so they compare only between sites with like neighbours, and to about 0.03 electron. In our tests an imbalance of under 0.2 electron followed the gradient poorly.", "Where the asymmetry is near 1, Vzz's sign and axis say little.", "The remaining notes are on the crystal's structure and ground state.", "Its volume ends 5% smaller than in the measured structure from which it began. The calculation leaves out thermal and zero-point expansion."]}, "run_times": {"this_property": ["r²SCAN+rVV10 single point with electric field gradients (54 atoms, 72 k-points): 49 s on 16 vCPUs (Intel Xeon).", "r²SCAN+rVV10 single point (54 atoms, 72 k-points): 41 s on 16 vCPUs (AMD EPYC).", "Together these used 24 vCPU-minutes."]}}